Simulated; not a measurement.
{"material": "amorphous SiO₂/largely crystalline HfO₂ with an oxide layer of 75% Sr and 25% Ge", "family": "dipole layers between amorphous silica and largely crystalline hafnia", "design": {"dopant": "Ge", "codopant": "Sr", "share": 75}, "added_cations_1e14_per_cm2": {"Ge": 1.81, "Sr": 5.44}, "method": "Learned potentials made this structure. NEP89 quenched the two films, and PET-MAD relaxed them, and then, with every mass set to 25 u, melted the middle of the stack at 5000 K, held it at 3200 K for 4.5 ps, cooled it to 1400 K in 9 ps and then to 100 K, and relaxed it. r²SCAN at 500 eV (PAW, Γ point, dipole correction) then relaxed it for up to 12 steps, towards 0.12 eV/Å. Atoms tagged 0 stayed where the potentials put them, and those tagged 2 moved as one body. The undoped stacks' and crystalline oxides' values were calculated beforehand in the DFT code, with the same PAW files. A threshold shift is the vacuum step of a blank, which is the same stack with a layer of HfO₂, less this stack's.", "check_against_measurements": "This method missed its check: for six elements, differences between mean shifts were 0.32 V off, where 0.25 was allowed and predicting no change gives 0.44. That supports a large change's direction, and not its size. The other quantities are unchecked. No measured shift was compared for Ge. Measured with Sr alone, in other stacks: the most negative of five caps of unknown dose (Kirsch et al., Applied Physics Letters, 2008), whose shifts were 0.25 to 0.6 V in size (Sivasubramani et al., VLSI Symposium 2007).", "limits": "There is no silicon channel, gate metal or fixed charge, and the layer was put at the interface by hand. The potentials have no explicit long-range electrostatics. PET-MAD's energies favour large dipoles more than r²SCAN's do, so it probably exaggerates differences between layers. The slab's free faces can set its gap. The melt's height is fixed by an assumed volume for each oxide, which the added thickness mostly repeats.", "note": "This is one small glass. Its step scatters from glass to glass by 0.6 to 1.2 V, depending on the layer, so only the mean of many is a prediction. A state's shares are as the DFT code divides it among the atoms, and another division would give other shares.", "zero_of_the_shifts": "The blank only adds HfO₂ to HfO₂, which should shift nothing, yet its vacuum step lies 0.26 ± 0.05 V from that of the stack with no layer, for an unknown cause. So the zero of these shifts is unsure by about that much, and those from the blank were mostly more negative than the measured ones.", "threshold_shift_of_all_cells_V": {"mean": -0.923, "standard_error": 0.083, "cells": 128, "mean_from_the_stack_with_no_layer": -0.659}, "r2SCAN": {"vacuum_step_hafnia_less_silica_eV": -2.381, "slab_gap_eV": 2.84, "highest_filled_state_shares": {"O": 0.95, "Si": 0.04, "Hf": 0.0, "Sr": 0.01, "Ge": 0.0}, "lowest_empty_state_shares": {"O": 0.5, "Si": 0.0, "Hf": 0.33, "Sr": 0.02, "Ge": 0.14}, "threshold_shift_V": 0.837, "largest_force_left_eV_per_angstrom": 0.088, "dopants": {"Ge": {"effective_coordination_number": 4.77, "oxygen_bond_angstrom": 1.85, "share_of_its_oxygens_on_Si": 0.4, "share_of_its_oxygens_on_Hf": 0.7}, "Sr": {"effective_coordination_number": 5.34, "oxygen_bond_angstrom": 2.531, "share_of_its_oxygens_on_Si": 0.5, "share_of_its_oxygens_on_Hf": 0.54}}, "Si_O_Si_bridges": 41, "oxygens_on_one_Si": 14, "O_O_bonds": 0}, "structure_from_the_learned_potentials": {"cell_angstrom": [10.5, 10.5, 29.0], "elements": "O Si Si Si O O O Si O O O O O O O Si O O Si Si O O Si O O Si O O Si O Si O Si O Si O O O Si O O O O O Si Si O O O Si O O O O Si O O Si O O O O O Si O Si O Si Si Si O O O O O Hf O Hf O O Hf Hf Hf Hf Hf O O O Hf O O O O Hf O Hf O O O O O O O O O O O O O Hf O Hf Hf O Hf Hf O O O O Hf Hf O O O Hf O O Hf O Hf Hf Hf O O O Hf O O O O Hf O O O Sr O Sr Ge O O Sr Sr O Sr O Ge Sr O O O O", "tags": "111010100110101011000100100011101000011111101111011010101000010100111010111121111111212121222221221212221222122122211111211122211122221122122121111111111111111111", "positions_angstrom": [[0.622, 8.794, 13.321], [6.009, 8.452, 10.148], [4.11, 8.499, 12.325], [6.634, 8.382, 7.375], [9.505, 0.956, 14.122], [3.826, 2.789, 8.69], [7.225, 7.827, 10.998], [9.465, 2.589, 8.142], [0.504, 2.255, 7.679], [9.43, 7.256, 12.286], [5.152, 9.283, 11.259], [0.215, 10.23, 7.636], [4.897, 7.385, 9.632], [9.564, 5.928, 5.955], [5.517, 2.664, 12.942], [0.152, 10.073, 6.001], [1.493, 3.526, 9.84], [8.143, 5.42, 10.728], [8.408, 1.641, 5.706], [4.251, 2.934, 7.15], [5.741, 6.997, 7.376], [3.194, 2.306, 13.875], [5.97, 5.375, 7.297], [7.142, 5.053, 6.234], [7.977, 3.583, 13.029], [5.689, 0.572, 5.968], [8.088, 7.968, 6.831], [10.138, 7.206, 8.266], [0.522, 2.36, 10.468], [3.12, 7.496, 11.464], [6.753, 4.653, 10.32], [8.391, 1.663, 7.34], [3.097, 3.665, 9.855], [6.766, 9.087, 8.817], [2.854, 0.858, 6.013], [1.548, 0.157, 5.341], [4.211, 0.313, 5.298], [1.195, 0.957, 9.878], [0.666, 7.229, 9.537], [8.741, 0.719, 16.686], [3.457, 5.238, 9.841], [9.285, 9.951, 11.957], [2.229, 7.417, 8.991], [4.683, 4.481, 6.851], [10.289, 8.648, 11.967], [8.019, 6.671, 11.754], [5.681, 5.271, 11.411], [9.536, 2.445, 9.759], [3.076, 2.492, 6.088], [6.996, 2.631, 12.221], [0.59, 5.985, 10.489], [6.43, 4.784, 8.733], [0.366, 8.575, 10.469], [9.149, 4.119, 7.746], [9.458, 1.64, 15.595], [2.651, 0.53, 7.624], [3.546, 9.676, 13.226], [9.586, 7.378, 6.732], [9.504, 0.503, 5.307], [8.792, 3.213, 5.307], [6.974, 1.133, 5.117], [3.769, 4.767, 13.16], [6.045, 9.573, 6.462], [3.962, 3.169, 12.779], [5.433, 1.809, 7.004], [8.686, 4.574, 6.252], [0.528, 2.493, 12.039], [8.431, 0.091, 13.169], [3.395, 6.863, 9.965], [1.196, 0.878, 8.257], [7.359, 1.077, 12.457], [10.424, 8.464, 5.835], [8.503, 2.667, 20.248], [4.847, 2.709, 20.144], [1.407, 2.59, 20.15], [7.875, 4.768, 14.656], [10.177, 1.285, 22.068], [3.243, 4.174, 19.727], [3.768, 7.831, 18.206], [8.399, 5.15, 19.787], [4.722, 1.46, 18.322], [10.2, 4.198, 19.766], [10.01, 9.019, 19.609], [6.652, 8.959, 19.809], [6.677, 5.064, 23.456], [8.412, 7.807, 20.217], [4.928, 9.016, 23.821], [0.008, 0.326, 18.892], [4.928, 7.648, 22.35], [1.477, 5.175, 19.793], [3.172, 3.814, 21.87], [6.676, 6.532, 22.062], [10.18, 3.813, 21.874], [10.176, 5.062, 23.459], [3.175, 1.284, 22.065], [8.546, 1.438, 18.567], [4.924, 3.767, 23.821], [1.429, 9.013, 23.822], [6.436, 5.201, 18.147], [10.176, 6.532, 22.066], [2.817, 0.254, 18.58], [1.429, 3.766, 23.833], [1.426, 0.955, 23.883], [8.426, 0.959, 23.882], [8.149, 10.266, 19.518], [8.423, 6.211, 23.88], [6.684, 3.811, 21.873], [4.928, 0.957, 23.875], [4.937, 7.888, 20.335], [4.927, 2.398, 22.35], [6.684, 9.061, 21.867], [1.377, 1.678, 18.364], [1.426, 7.647, 22.348], [1.426, 6.209, 23.88], [8.427, 7.65, 22.348], [0.024, 4.22, 16.248], [4.867, 1.435, 16.428], [1.773, 4.889, 16.08], [8.685, 3.1, 15.653], [3.1, 2.815, 18.125], [10.177, 10.31, 23.454], [3.359, 9.102, 19.655], [10.123, 2.871, 18.195], [5.196, 10.28, 19.36], [3.178, 6.533, 22.066], [6.679, 10.313, 23.452], [10.179, 9.062, 21.866], [9.701, 8.006, 17.923], [6.653, 3.936, 19.743], [6.478, 7.635, 18.296], [1.426, 2.4, 22.357], [8.429, 2.402, 22.355], [3.176, 10.309, 23.452], [8.432, 3.767, 23.832], [0.526, 2.049, 16.006], [8.078, 6.164, 16.182], [3.176, 5.062, 23.457], [6.68, 1.284, 22.063], [4.918, 7.428, 13.288], [4.928, 6.21, 23.883], [8.43, 9.016, 23.824], [8.26, 6.446, 18.134], [3.176, 9.061, 21.865], [1.431, 8.321, 19.958], [6.854, 3.067, 10.669], [1.658, 6.676, 17.829], [4.984, 5.301, 20.153], [3.916, 3.856, 15.879], [5.366, 5.746, 13.135], [3.559, 2.953, 11.239], [5.834, 4.959, 14.672], [0.832, 4.975, 12.489], [1.528, 0.626, 13.286], [3.745, 5.314, 18.027], [5.341, 0.394, 14.307], [6.704, 2.302, 18.407], [5.035, 6.428, 18.649], [9.226, 7.924, 14.909], [7.646, 9.6, 14.13], [9.918, 5.22, 14.584], [10.066, 5.332, 17.873], [7.354, 6.272, 13.2]]}, "structure_after_r2SCAN": {"cell_angstrom": [10.5, 10.5, 29.0], "elements": "O Si Si Si O O O Si O O O O O O O Si O O Si Si O O Si O O Si O O Si O Si O Si O Si O O O Si O O O O O Si Si O O O Si O O O O Si O O Si O O O O O Si O Si O Si Si Si O O O O O Hf O Hf O O Hf Hf Hf Hf Hf O O O Hf O O O O Hf O Hf O O O O O O O O O O O O O Hf O Hf Hf O Hf Hf O O O O Hf Hf O O O Hf O O Hf O Hf Hf Hf O O O Hf O O O O Hf O O O Sr O Sr Ge O O Sr Sr O Sr O Ge Sr O O O O", "tags": "111010100110101011000100100011101000011111101111011010101000010100111010111121111111212121222221221212221222122122211111211122211122221122122121111111111111111111", "positions_angstrom": [[0.674, 8.761, 13.246], [6.03, 8.428, 10.141], [4.137, 8.417, 12.315], [6.634, 8.382, 7.375], [9.55, 0.887, 13.988], [3.826, 2.789, 8.69], [7.253, 7.786, 10.966], [9.465, 2.589, 8.142], [0.504, 2.255, 7.679], [9.496, 7.25, 12.181], [5.184, 9.236, 11.285], [0.215, 10.23, 7.636], [4.921, 7.357, 9.64], [9.564, 5.928, 5.955], [5.57, 2.576, 12.849], [0.152, 10.073, 6.001], [1.492, 3.546, 9.84], [8.196, 5.384, 10.664], [8.408, 1.641, 5.706], [4.251, 2.934, 7.15], [5.741, 6.997, 7.376], [3.28, 2.21, 13.831], [5.97, 5.375, 7.297], [7.142, 5.053, 6.234], [8.022, 3.484, 12.937], [5.689, 0.572, 5.968], [8.088, 7.968, 6.831], [10.138, 7.206, 8.266], [0.524, 2.374, 10.465], [3.135, 7.44, 11.448], [6.802, 4.617, 10.286], [8.391, 1.663, 7.34], [3.096, 3.651, 9.844], [6.766, 9.087, 8.817], [2.854, 0.858, 6.013], [1.548, 0.157, 5.341], [4.211, 0.313, 5.298], [1.207, 0.973, 9.881], [0.731, 7.229, 9.474], [8.856, 0.593, 16.564], [3.487, 5.212, 9.856], [9.371, 9.927, 11.829], [2.29, 7.391, 8.917], [4.683, 4.481, 6.851], [10.37, 8.625, 11.87], [8.089, 6.637, 11.684], [5.737, 5.207, 11.39], [9.54, 2.447, 9.761], [3.076, 2.492, 6.088], [7.038, 2.552, 12.114], [0.682, 6.007, 10.454], [6.43, 4.784, 8.733], [0.481, 8.59, 10.39], [9.149, 4.119, 7.746], [9.542, 1.534, 15.47], [2.651, 0.53, 7.624], [3.55, 9.566, 13.236], [9.586, 7.378, 6.732], [9.504, 0.503, 5.307], [8.792, 3.213, 5.307], [6.974, 1.133, 5.117], [3.846, 4.685, 13.141], [6.045, 9.573, 6.462], [4.019, 3.092, 12.733], [5.433, 1.809, 7.004], [8.686, 4.574, 6.252], [0.554, 2.51, 12.036], [8.486, 0.029, 13.029], [3.416, 6.834, 9.937], [1.196, 0.878, 8.257], [7.399, 0.996, 12.319], [10.424, 8.464, 5.835], [8.652, 2.571, 20.102], [4.977, 2.62, 20.002], [1.536, 2.498, 19.994], [7.982, 4.68, 14.541], [10.314, 1.213, 21.915], [3.374, 4.073, 19.571], [3.907, 7.704, 18.075], [8.534, 5.041, 19.633], [4.856, 1.342, 18.189], [10.345, 4.095, 19.61], [10.146, 8.919, 19.453], [6.788, 8.849, 19.654], [6.814, 4.992, 23.303], [8.549, 7.703, 20.062], [5.065, 8.944, 23.668], [0.15, 0.228, 18.753], [5.065, 7.576, 22.197], [1.616, 5.081, 19.624], [3.309, 3.741, 21.717], [6.813, 6.46, 21.909], [10.317, 3.741, 21.72], [10.313, 4.99, 23.306], [3.311, 1.212, 21.912], [8.69, 1.325, 18.437], [5.061, 3.695, 23.668], [1.566, 8.94, 23.669], [6.572, 5.066, 17.986], [10.312, 6.46, 21.913], [2.949, 0.149, 18.448], [1.566, 3.694, 23.68], [1.563, 0.883, 23.73], [8.563, 0.887, 23.729], [8.295, 10.156, 19.389], [8.56, 6.138, 23.727], [6.82, 3.739, 21.72], [5.064, 0.885, 23.722], [5.077, 7.811, 20.2], [5.064, 2.326, 22.196], [6.821, 8.989, 21.714], [1.515, 1.569, 18.203], [1.563, 7.575, 22.195], [1.562, 6.137, 23.727], [8.564, 7.577, 22.195], [0.139, 4.101, 16.102], [5.02, 1.311, 16.31], [1.89, 4.744, 15.942], [8.779, 2.998, 15.558], [3.233, 2.702, 17.979], [10.314, 10.237, 23.3], [3.494, 8.988, 19.501], [10.26, 2.764, 18.046], [5.332, 10.155, 19.192], [3.315, 6.461, 21.913], [6.816, 10.241, 23.299], [10.316, 8.99, 21.713], [9.841, 7.914, 17.77], [6.796, 3.83, 19.587], [6.602, 7.516, 18.152], [1.563, 2.328, 22.204], [8.566, 2.33, 22.202], [3.313, 10.237, 23.299], [8.569, 3.695, 23.679], [0.622, 1.915, 15.853], [8.202, 6.084, 16.065], [3.312, 4.99, 23.304], [6.817, 1.212, 21.91], [4.963, 7.346, 13.267], [5.065, 6.137, 23.73], [8.567, 8.944, 23.67], [8.409, 6.341, 17.995], [3.313, 8.989, 21.712], [1.566, 8.22, 19.812], [6.888, 3.019, 10.577], [1.795, 6.574, 17.613], [5.118, 5.218, 20.0], [4.051, 3.73, 15.77], [5.437, 5.674, 13.093], [3.546, 2.902, 11.216], [5.944, 4.884, 14.61], [1.045, 4.975, 12.426], [1.589, 0.592, 13.173], [3.876, 5.196, 17.862], [5.422, 0.272, 14.166], [6.845, 2.178, 18.292], [5.173, 6.303, 18.469], [9.273, 7.872, 14.777], [7.702, 9.526, 13.978], [10.023, 5.128, 14.465], [10.204, 5.226, 17.727], [7.465, 6.22, 13.141]]}, "run_times": ["melt and quench of 2 cells with the learned potential PET-MAD, 64 runs (162 atoms): 2,434 to 6,188 s each on 4 vCPUs (AMD EPYC, Intel Xeon).", "r²SCAN relaxation, 128 runs (162 atoms): 106 to 1,242 s each on 16 vCPUs (AMD EPYC, Intel Xeon).", "HSE06 single point, 4 runs (162 atoms): 413 to 866 s each on 16 vCPUs (AMD EPYC, Intel Xeon)."]}